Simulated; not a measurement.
{"formula": "NiNb2O6", "space_group": "Pbcn", "property": "magnetic ordering temperature, exchange couplings and magnons", "method": {"name": "r²SCAN+U (U = 2.4 eV on Ni) fit to collinear orders' energies, with a classical Monte Carlo", "program": "The DFT code and UppASD 6.0.2", "known_error": "On oxides and fluorides with a U it was mostly too low, and came within a quarter of the measured ordering temperature for 7 of 9 in our first test but only 1 of 11 in a second, where it gave 0.1 to 2 times the measured one, and it was far too high for a ferromagnetic iodide."}, "notes": ["These values belong to the calculated collinear order, which may well not be the real one, and another order would have others.", "The couplings are from the energies of collinear orders, with the relaxed crystal held. 13 runs were made, in cells of up to 72 atoms. The k-meshes have 12 to 24 points.", "The model leaves out anisotropy, which can hold a collinear order against a small gain.", "The Curie–Weiss temperature is much rougher than an ordering temperature, and can have the wrong sign where couplings compete.", "A coupling's neighbours are the number of such pairs that an atom of its first site has, on average.", "With the same couplings, quantum spins S would have mean-field and Curie–Weiss temperatures (S + 1)/S times as large as these classical ones.", "With a U the couplings and magnons may still be too strong. Classical spins order too low, which can hide that in the temperature.", "The remaining notes are on the crystal's structure and ground state.", "In our tests on oxides of divalent Mn or Ni, the gap in r²SCAN with a U was mostly too narrow, by up to 1.8 eV.", "r²SCAN+U can choose the wrong magnetic order, or give one to a crystal that really has none."], "caution": "Some of these results are doubtful; see the notes after them.", "values": {"curie_temperature_K": null, "mean_field_temperature_K": null, "curie_weiss_temperature_K": 11, "model_keeps_the_order": false, "magnon_bandwidth_meV": null, "mean_spins_with_what_they_induce_μB": {"Ni": 2.0}, "chief_couplings": [{"pair": "Ni–Ni", "distance_Å": 3.07, "neighbours": 2, "J_meV": 1.43}, {"pair": "Ni–Ni", "distance_Å": 4.67, "neighbours": 2, "J_meV": -0.13}, {"pair": "Ni–Ni", "distance_Å": 5.7, "neighbours": 2, "J_meV": 0.07}]}, "structure": {"cell": {"a": 14.083, "b": 5.701, "c": 5.021}, "sites": [["Ni", "4c", 0, 0.1545, 0.25], ["Nb", "8d", 0.1588, 0.3174, 0.7456], ["O", "8d", 0.0787, 0.1156, 0.9108], ["O", "8d", 0.0945, 0.3929, 0.4213], ["O", "8d", 0.2442, 0.3763, 0.0751]], "relaxed_in": "r²SCAN+U (U = 2.4 eV on Ni)", "starting_structure": "a measured one from the Crystallography Open Database"}, "measured": ["The measured Néel temperature is 5.7 ± 0.3 K, by muon spin relaxation, on a powder (Munsie et al., arXiv:1704.04043, 2017)."], "ground_state": {"method": "r²SCAN+U", "program": "dft", "energy_above_hull_meV_per_atom": 0, "magnetic_order": "ferromagnetic", "kind_of_order_is_decided_in_this_method": false}, "notes_on_the_results": {"notes": ["They are fitted to E = −Σ J e·e over pairs of unit vectors, so a positive J favours parallel spins. There are 5 couplings, out to 7.6 Å, which take in those of longer bonds. Of the couplings, 2 are too small to tell from none, and taken as none. The fit misses the energies by 0.04 meV per spin, where those energies span 3.1 meV per spin. So large a misfit could hide weak couplings that matter, so the results are rough. One of the orders lies 0.15 meV per spin below the calculated order.", "All of one atom's couplings add up to: Ni +2.73 meV.", "Cooled in UppASD, the model ends in a spiral or canted state, 0.13 meV per spin below this order. That gain is 8.6% of the cooled state's energy. In that state the Ni–Ni pairs at 4.67 Å that are parallel in this order have a mean cosine of −1.00, and the Ni–Ni pairs at 5.70 Å that are parallel in this order have a mean cosine of −1.00.", "In a classical Monte Carlo (UppASD) the cooled state orders at 2.2 K, against 12 K in mean field. Since that state isn't the collinear order that was calculated, neither of its temperatures is given as a value. Its layers or chains are hardly coupled, or their couplings cancel, and a lone layer or chain of such spins never quite orders. So the Monte Carlo's figure is only an estimate: the temperature at which the order spreads across the finite sample that was simulated, or across one of its layers. Whether and where the real crystal orders would depend on its anisotropy and on quantum fluctuations, which are left out.", "The remaining notes are on the crystal's structure and ground state.", "The magnetic order is undecided, since the lowest states are too close to rank with confidence.", "The gap depends on the order: in r²SCAN+U and on the same k-points, another state, with opposed spins and no net moment, has a gap that is 0.15 eV wider."]}, "run_times": {"this_property": ["r²SCAN+U single point, 3 runs (36 atoms, 24 k-points, spin-polarised): 2.1 to 3.4 min each on 4 vCPUs (AMD EPYC), summing to 8.8 min.", "r²SCAN+U single point, 10 runs (spin-polarised): from 21 s (36 atoms, 24 k-points) to 2.2 min (72 atoms, 18 k-points) on 16 vCPUs, summing to 9.3 min.", "UppASD, classical Heisenberg Monte Carlo temperature scan with the model's ground state (4 spins and 12 couplings per cell, supercells of some thousands of spins): 36 s on 16 vCPUs (AMD EPYC).", "Together these used 3.2 vCPU-hours."]}}